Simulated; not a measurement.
{"formula": "FrAsO2", "space_group": "Pbcm", "property": "electric field gradients and quadrupole couplings", "method": {"name": "r²SCAN", "program": "dft", "known_error": "In our tests on 74 crystals, 83 quadrupole couplings of various elements lay typically 10% from the measured ones, and within 25% four times in five, though small ones can be far off."}, "notes": ["The gradients are for atoms at rest. Vzz is the tensor's principal value of largest size. A coupling is the size of eQVzz/h, for the isotope's tabulated quadrupole moment Q (Stone, IAEA, INDC(NDS)-0833, 2021). A site's number counts its element's sites in the structure's order.", "We haven't compared a gradient at Fr with measurement, so the known error doesn't cover it.", "The values leave out spin–orbit coupling.", "The remaining notes are on the crystal's structure and ground state.", "Rough estimates, from structures that learned potentials relaxed, put some other structures of this formula higher, and DFT didn't calculate them.", "Nearly all the compounds of Fr from which the hull is built are copies of like elements' compounds, so a missing competing phase is likelier than usual.", "The gap in r²SCAN is typically 20 to 30% too narrow, by our tests."], "structure": {"cell": {"a": 7.918, "b": 8.746, "c": 5.634}, "sites": [["Fr", "4d", 0.1514, 0.0991, 0.25], ["As", "4d", 0.3375, 0.6564, 0.25], ["O", "4c", 0.7787, 0.25, 0], ["O", "4d", 0.2356, 0.4872, 0.25]], "relaxed_in": "r²SCAN", "starting_structure": "a guess, made by putting other elements into another crystal's structure, with its cell estimated from like compounds, by learned potentials and a fit to DFT's volumes"}, "values": {"sites": {"Fr": {"Vzz_1e21_V_per_m2": -16.0, "asymmetry": 0.32}, "As": {"Vzz_1e21_V_per_m2": -32.0, "asymmetry": 0.23, "Vzz_axis": "at 34° to its shortest bond (to O)", "isotope": "75As", "quadrupole_coupling_size_MHz": 241, "highest_NQR_line_MHz": 122}, "O1": {"Vzz_1e21_V_per_m2": 10.4, "asymmetry": 0.65, "isotope": "17O", "quadrupole_coupling_size_MHz": 6.45, "highest_NQR_line_MHz": 1.81}, "O2": {"Vzz_1e21_V_per_m2": 9.79, "asymmetry": 0.03, "isotope": "17O", "quadrupole_coupling_size_MHz": 6.06, "highest_NQR_line_MHz": 1.82}}}, "ground_state": {"method": "r²SCAN", "program": "dft", "energy_above_hull_meV_per_atom": 7, "magnetic_order": "none"}, "notes_on_the_results": {"notes": ["By Löwdin's projections, As's p orbital along the axis of Vzz holds 0.99 electrons, and the two across it 0.64 each on average. These counts move charge from anions to cations, so they compare only between sites with like neighbours, and to about 0.03 electron. In our tests such counts followed large changes of a gradient, but not always those of about 10%."]}, "run_times": {"this_property": ["r²SCAN single point with electric field gradients (16 atoms, 120 k-points): 41 s on 4 vCPUs (Intel Xeon).", "r²SCAN single point (16 atoms, 120 k-points): 62 s on 4 vCPUs (Intel Xeon).", "Together these used 6.9 vCPU-minutes."]}}